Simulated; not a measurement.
{"film": "amorphous GeSe₂", "guest": "Ag", "charge": "+1", "method": "Plane-wave PAW DFT in our DFT code, at Γ, in fixed periodic cells with one added atom of the guest. Many starts were proposed by a learned potential, and r²SCAN found every structure here, with a cutoff of 330 eV, coarse grids and a held total spin. Energies are single points at those structures, with a free spin and the program's search for lower electronic states, in r²SCAN, r²SCAN+rVV10 and PBEsol at 570 eV, and in HSE06 and DD-PBE0 at 510 eV. (The cutoffs are smooth, and the program's warnings quote their upper ends, 10% higher.) Another method may prefer another site, spin or path than r²SCAN's. DD-PBE0 is PBE0 with 1/ε∞ of exact exchange, here 0.18. A full shell with a wide gap was tested for a magnetic state only in r²SCAN. There is no spin–orbit coupling, and no thermal or zero-point term. A cell's highest filled and lowest empty Kohn–Sham levels are given where they lie at the guest, shifted for its images, which can put them outside the gap.", "cells": "The film is modelled by 6 periodic cells, with no surface, which were chosen from 10 for a low energy and a wide gap. First a learned NEP potential quenched them from the melt at a median rate of about 0.5 K/ps under 0.3 GPa, and the learned PET-MAD-S 1.6 annealed those. r²SCAN, in an earlier build of our DFT code, then aged each by keeping whichever of over 100 local disturbances lowered it, and r²SCAN+rVV10 relaxed it to zero stress. This record uses 3 of them. ", "check_against_measurements": "This film and charge haven't been checked. In the method's main check, which it missed, singly charged ions' barriers in SiO₂ and As₂Se₃ were about a quarter too low. Six looser comparisons were from 56% too low to 31% too high, and four disputed or doubtful measurements were missed by factors of 2 to 9.", "known_errors": "Cells' barriers scatter by a median 21% of their mean. A missed chain leaves a barrier too high, and a missed site too low. Searched twice as hard from another seed, 11 barriers under 2.8 eV moved by a mean of 7% (37% at worst). Higher ones are usually too high: 11 moved by a mean of 12% (39% at worst), mostly downwards. The RPA, at r²SCAN's structures, differed from 113 full shells' barriers by a mean of 4%, and VASP's r²SCAN from 14 barriers by 1%. In cells four times as large, 9 barriers at charge +1 moved by a mean of 1.4%, and 3 other saddles weren't found again. Real films have rarer and deeper traps, and other defects, than a few small cells do.", "film_alone": {"atoms_in_a_cell": {"Ge": 34, "Se": 68}, "density_g_per_cm3": 4.15, "r²SCAN_permittivity_at_Γ_as_a_median_of_three_cells": {"static": 7.86, "optical": 5.7}, "flaws_summed_over_these_cells": {"Ge with 2 bonds": 5, "Ge with 3 bonds": 3, "Se with 3 bonds": 4, "Se with 1 bonds": 1}}, "definitions": "A cell's barrier is the highest top on the lowest chain of hops found that takes the guest from its lowest site to a site at least 10 Å away, and counts from the lowest site. The search, in r²SCAN, pulled the guest from the low sites in many directions, ran elastic bands between some of them, converged the saddles that mattered, and relaxed to both sides of each. The other methods were run only at the first site and r²SCAN's one or two highest tops, so they can miss their own highest. It's that atom's own barrier, with no field and no other defect. The charge is the whole cell's, and the barrier has no correction for its images. The film's strain energy is that of its atoms as they stand, with the guest taken away, over the untouched film. Its lasting change compares the last site with the first, each emptied and relaxed. Two of the film's atoms count as bonded up to 0.33 Å over their covalent radii's sum, unless both are Si, Ge, B or P and they share two or more N, O or C neighbours. A bond is listed as broken or made only if their distance also changes by over 0.5 Å, and a metal's contacts with metals, Si or Ge aren't listed.", "this_charge's_mean_energy_over_the_stablest_at_mid-gap_eV": {"r²SCAN": 0.31, "HSE06": 0.19}, "mean_barrier_eV": {"r²SCAN": 0.62, "r²SCAN+rVV10": 0.61, "PBEsol": 0.58, "HSE06": 0.65, "DD-PBE0": 0.63}, "methods_spread_percent_of_r²SCAN's": 11, "methods_agree_on_the_cells'_order": true, "rates": {"about": "log₁₀ of the rate a second of such a move, from each method's mean barrier, with an assumed prefactor of 10¹³ a second, no field, and the film and the charge unchanged. An error of 0.2 eV is 1.5 powers of ten at 400 °C.", "100 °C": {"r²SCAN": 4.6, "r²SCAN+rVV10": 4.8, "PBEsol": 5.2, "HSE06": 4.2, "DD-PBE0": 4.5, "r²SCAN's_slowest_and_fastest_cells": [3.5, 5.9]}, "400 °C": {"r²SCAN": 8.4, "r²SCAN+rVV10": 8.4, "PBEsol": 8.7, "HSE06": 8.1, "DD-PBE0": 8.3, "r²SCAN's_slowest_and_fastest_cells": [7.8, 9.0]}}, "by_cell": {"cell 1": {"search": "96 pulls and 6 bands met 47 sites and 13 converged saddles, in 4,924 force calls, of which the last 3,894 gained little or nothing.", "barrier_eV": {"r²SCAN": 0.53, "r²SCAN+rVV10": 0.53, "PBEsol": 0.53, "HSE06": 0.55, "DD-PBE0": 0.54}, "r²SCAN": {"lowest_site": {"film's_bonds_changed": "none", "neighbours_Å": "Ge 2.54, Se 2.64, Se 2.86, Se 2.87, Se 3.11", "guest's_Bader_charge_e": 0.3, "cell's_moment_μB": 0, "film's_strain_energy_eV": 0.11, "atoms_within_3.6_Å_of_the_guest_xyz": "Ge 1.03 -2.21 -0.73; Se -0.38 2.60 -0.23; Se -1.74 -1.13 1.97; Se 1.74 -0.13 2.28; Se 1.47 0.87 -2.60; Ge -0.27 0.13 3.42; Se -1.95 -0.60 -2.80"}, "highest_top": {"distance_from_the_lowest_site_Å": 8.4, "film's_bonds_changed_since_then": "none", "neighbours_Å": "Se 2.67, Se 2.72, Se 2.81, Se 2.83, Se 2.91", "guest's_Bader_charge_e": 0.45, "cell's_moment_μB": 0, "film's_strain_energy_eV": 0.04, "atoms_within_3.6_Å_of_the_guest_xyz": "Se -1.05 -2.39 0.54; Se 1.56 -0.11 -2.22; Se -1.83 1.57 -1.46; Se -0.16 1.51 2.38; Se 2.51 -1.20 0.85; Se -0.23 3.18 -0.81; Ge 1.05 -2.97 1.63"}, "hops": [{"top_eV": 0.17, "neighbours_at_the_top_Å": "Se 2.75, Se 2.77, Se 2.78, Ge 2.89, Se 2.98, Se 3.01", "next_site_eV": 0.02, "neighbours_there_Å": "Se 2.58, Se 2.63, Se 2.69, Se 3.03", "guest_moves_Å": 4.2, "film's_largest_move_Å": 0.3, "lesser_sites_passed": 1}, {"top_eV": 0.44, "neighbours_at_the_top_Å": "Se 2.61, Se 2.78, Se 2.85, Ge 2.97, Se 2.97, Ge 3.02, Se 3.16", "next_site_eV": 0.03, "neighbours_there_Å": "Se 2.56, Se 2.62, Se 2.67, Se 2.85", "guest_moves_Å": 5.1, "film's_largest_move_Å": 2.0, "lesser_sites_passed": 1}, {"top_eV": 0.34, "neighbours_at_the_top_Å": "Se 2.54, Se 2.55, Se 2.93, Se 3.19", "next_site_eV": 0.02, "neighbours_there_Å": "Se 2.72, Se 2.81, Se 2.81, Se 2.88, Se 2.99, Se 3.15", "guest_moves_Å": 3.6, "film's_largest_move_Å": 1.9, "lesser_sites_passed": 2}, {"top_eV": 0.53, "neighbours_at_the_top_Å": "Se 2.67, Se 2.72, Se 2.81, Se 2.83, Se 2.91", "next_site_eV": 0.22, "neighbours_there_Å": "Se 2.63, Se 2.74, Se 2.76, Se 2.77", "guest_moves_Å": 4.4, "film's_largest_move_Å": 0.3}], "film's_bonds_changed_at_the_end": "none", "lasting_change_in_the_film_eV": 0.0}}, "cell 2": {"search": "181 pulls and 8 bands met 64 sites and 15 converged saddles, in 7,768 force calls, of which the last 3,672 gained little or nothing.", "barrier_eV": {"r²SCAN": 0.7, "r²SCAN+rVV10": 0.71, "PBEsol": 0.67, "HSE06": 0.72, "DD-PBE0": 0.71}, "r²SCAN": {"lowest_site": {"film's_bonds_changed": "none", "neighbours_Å": "Se 2.64, Se 2.66, Se 2.72, Se 2.94", "guest's_Bader_charge_e": 0.37, "cell's_moment_μB": 0, "film's_strain_energy_eV": 0.17, "atoms_within_3.6_Å_of_the_guest_xyz": "Se -1.39 1.57 1.60; Se -1.17 -2.38 -0.18; Se 1.17 1.10 -2.19; Se 1.72 -1.16 2.08"}, "highest_top": {"distance_from_the_lowest_site_Å": 7.1, "film's_bonds_changed_since_then": "none", "neighbours_Å": "Se 2.52, Se 2.54, Se 3.24", "guest's_Bader_charge_e": 0.36, "cell's_moment_μB": 0, "film's_strain_energy_eV": 0.28, "atoms_within_3.6_Å_of_the_guest_xyz": "Se -0.44 2.42 0.53; Se 1.08 -1.61 -1.64; Ge 3.06 -0.40 -0.93; Se -2.36 -0.52 2.16; Ge 1.74 -2.93 0.31; Se 2.94 -1.14 1.34; Se 2.52 1.83 -1.48; Ge -2.54 1.76 1.56"}, "hops": [{"top_eV": 0.57, "neighbours_at_the_top_Å": "Se 2.55, Se 2.63, Se 2.69, Ge 3.25", "next_site_eV": 0.31, "neighbours_there_Å": "Se 2.57, Se 2.61, Se 2.75, Se 2.77", "guest_moves_Å": 5.5, "film's_largest_move_Å": 0.5, "lesser_sites_passed": 1}, {"top_eV": 0.7, "neighbours_at_the_top_Å": "Se 2.52, Se 2.54, Se 3.24", "next_site_eV": 0.49, "neighbours_there_Å": "Se 2.67, Se 2.67, Se 2.79, Se 2.88", "guest_moves_Å": 7.5, "film's_largest_move_Å": 0.5, "lesser_sites_passed": 4}, {"top_eV": 0.58, "top_is": "a site with next to no barrier beside it", "neighbours_at_the_top_Å": "Se 2.57, Se 2.70, Se 2.71, Ge 2.91", "next_site_eV": 0.25, "neighbours_there_Å": "Se 2.60, Se 2.61, Se 2.91, Se 3.25", "guest_moves_Å": 2.9, "film's_largest_move_Å": 0.4, "lesser_sites_passed": 1}], "film's_bonds_changed_at_the_end": "none", "lasting_change_in_the_film_eV": 0.0}}, "cell 3": {"search": "151 pulls and 9 bands met 43 sites and 12 converged saddles, in 5,740 force calls, of which the last 3,749 gained little or nothing.", "barrier_eV": {"r²SCAN": 0.62, "r²SCAN+rVV10": 0.59, "PBEsol": 0.54, "HSE06": 0.68, "DD-PBE0": 0.66}, "r²SCAN": {"lowest_site": {"film's_bonds_changed": "none", "neighbours_Å": "Se 2.54, Se 2.56, Se 2.99, Se 3.04, Se 3.18", "guest's_Bader_charge_e": 0.36, "cell's_moment_μB": 0, "highest_filled_level": {"share_on_the_guest": 0.04}, "film's_strain_energy_eV": 0.22, "atoms_within_3.6_Å_of_the_guest_xyz": "Se -1.15 2.03 1.02; Se 0.99 -1.77 -1.56; Se 1.45 -0.26 2.60; Se -2.02 -1.58 1.62; Se -0.19 1.37 -2.86; Ge -0.12 1.56 2.99"}, "highest_top": {"distance_from_the_lowest_site_Å": 9.1, "film's_bonds_changed_since_then": "none", "neighbours_Å": "Se 2.69, Se 2.85, Se 2.87, Se 3.04, Ge 3.22", "guest's_Bader_charge_e": 0.42, "cell's_moment_μB": 0, "film's_strain_energy_eV": 0.28, "atoms_within_3.6_Å_of_the_guest_xyz": "Se -2.14 -0.17 -1.62; Se 2.74 -0.45 -0.67; Se 0.67 -1.40 2.41; Se 0.89 2.03 -2.09; Ge -0.31 0.23 -3.20; Se 0.09 2.09 2.66; Ge 2.91 -0.88 1.69"}, "hops": [{"top_eV": 0.48, "neighbours_at_the_top_Å": "Se 2.53, Se 2.75, Ge 3.02, Se 3.10", "next_site_eV": 0.09, "neighbours_there_Å": "Se 2.49, Se 2.64, Se 2.78", "guest_moves_Å": 3.8, "film's_largest_move_Å": 0.5}, {"top_eV": 0.42, "neighbours_at_the_top_Å": "Se 2.50, Se 2.58, Ge 2.83, Ge 2.98, Ge 3.08, Se 3.18", "next_site_eV": 0.16, "neighbours_there_Å": "Se 2.56, Se 2.58, Se 2.72", "guest_moves_Å": 5.5, "film's_largest_move_Å": 0.6, "lesser_sites_passed": 1}, {"top_eV": 0.62, "neighbours_at_the_top_Å": "Se 2.69, Se 2.85, Se 2.87, Se 3.04, Ge 3.22", "next_site_eV": 0.41, "neighbours_there_Å": "Se 2.66, Se 2.75, Se 2.83, Se 2.85", "guest_moves_Å": 5.1, "film's_largest_move_Å": 0.7, "lesser_sites_passed": 1}], "film's_bonds_changed_at_the_end": "none", "lasting_change_in_the_film_eV": 0.0}}}, "doubts": ["Some of these results are doubtful; see the notes after them."], "notes_on_the_results": {"doubts": ["At the lowest site in cell 1, the guest binds to or undoes a flaw of the cell's own (Ge with 2 bonds), which may hold some of the charge, and may be rarer in a real film.", "At the lowest site in cell 3, the guest binds to or undoes a flaw of the cell's own (Se with 1 bonds), which may hold some of the charge, and may be rarer in a real film."]}, "run_times": ["further relaxations at one charge, in r²SCAN at the searches' cutoff, in our DFT code, 3 runs (103 atoms): 79 to 105 s each on one H100.", "a stretch of the search for hops, in r²SCAN at the searches' cutoff, in our DFT code, 3 runs (103 atoms): 649 to 1,034 s each on one H100.", "single points in r²SCAN, with the search for lower states, in our DFT code, 8 runs (102 to 103 atoms): 494 to 1,983 s each on 8 vCPUs (AMD EPYC 9755).", "single points in r²SCAN, then r²SCAN+rVV10, then PBEsol, with the search for lower states, in our DFT code, 9 runs (103 atoms): 611 to 838 s each on 8 vCPUs (AMD EPYC 9755).", "single points in HSE06, then DD-PBE0, with the search for lower states, in our DFT code, 9 runs (103 atoms): 53 to 75 s each on one H100.", "relaxations of the film with the guest taken out, in r²SCAN at the searches' cutoff, in our DFT code, 3 runs (102 atoms): 365 to 539 s each on 4 vCPUs (AMD EPYC 9755)."]}